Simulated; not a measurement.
{"formula": "Rb3BiPu3S8", "space_group": "R-3m", "property": "magnetic ground state among collinear orders", "method": {"name": "r²SCAN+rVV10", "program": "dft", "known_error": "On compounds of Ce, Yb and the actinides in our tests, it told rightly whether a magnet has a net moment or is an antiferromagnet in 29 of 41, and gave moments to 30 of 43 that have no magnetic order."}, "notes": ["The moments are spins alone, and a site's is that within a sphere whose radius is about 0.4 of its atom's shortest bond.", "A label such as S1 counts that element's sites, in the structure's order.", "The values with spin–orbit coupling rest on a further run, with no atom moved and the spins started along c. All the others leave it out. A small change in an actinide's spin doesn't show that the coupling matters little.", "The polarisation is averaged over about 0.1 eV.", "A partly filled 5f shell has several states in r²SCAN, and a calculation can end in one that is up to 0.1 eV per atom above the lowest, with another gap and another ranking of the magnetic orders.", "The moments on plutonium are the spins alone, without the orbital moment, which opposes the spin and is usually as large or larger. The real moments on plutonium, and their order, may be quite different, or they may vanish. With five 5f electrons plutonium's real moment is about 1 μB at most, and with six it is zero, so a larger spin here doesn't mean a larger real moment.", "r²SCAN+rVV10 can give a metal moments that are too large, or that the real one lacks, and can choose the wrong order."], "caution": "Some of these results are doubtful; see the notes after them.", "values": {"magnetic_order": "ferromagnetic", "kind_of_order_is_decided_in_this_method": false, "net_moment_μB_per_formula_unit": 14.0, "magnetisation_T": 0.37, "site_moments_μB": {"Pu": 4.51, "S1": -0.08, "S2": -0.06}, "spin_polarisation_at_fermi_level_percent": 100, "whole_band_gap_of_the_insulating_spin_eV": 2.72, "with_spin_orbit": {"sizes_of_spin_moments_μB": {"Pu": 4.32}, "net_spin_moment_μB_per_formula_unit": 13.55}, "without_it_on_the_same_k_points": {"sizes_of_spin_moments_μB": {"Pu": 4.51}, "net_spin_moment_μB_per_formula_unit": 14.0}, "list_of_orders": [{"order": "spins opposed in none of the Pu–Pu pairs at 4.10 Å and all at 7.99 Å", "energy_meV_per_magnetic_atom": 0.0}, {"order": "parallel spins", "energy_meV_per_magnetic_atom": 0}, {"order": "spins opposed in 1/3 of the Pu–Pu pairs at 4.10 Å and 5/6 at 7.99 Å", "energy_meV_per_magnetic_atom": 21}, {"order": "spins opposed in 1/3 of the Pu–Pu pairs at 4.10 Å and 2/3 at 7.99 Å", "energy_meV_per_magnetic_atom": 21}]}, "structure": {"cell": {"a": 8.198, "c": 22.896}, "sites": [["Rb", "9d", 0.5, 0, 0.5], ["Bi", "3a", 0, 0, 0], ["Pu", "9e", 0.5, 0, 0], ["S", "6c", 0, 0, 0.2686], ["S", "18h", 0.1638, 0.8362, 0.6029]], "relaxed_in": "r²SCAN+rVV10", "starting_structure": "a calculated one from the Alexandria database"}, "ground_state": {"method": "r²SCAN+rVV10", "program": "dft", "energy_above_hull_meV_per_atom": 1}, "notes_on_the_results": {"notes": ["By their coarse meshes of k-points, the list's energies can be several meV off.", "The magnetic order is undecided, since the lowest states are too close to rank with confidence. One of them has opposed spins and no net moment, and the values are for another.", "This is the lowest state found from six collinear starts. The list's distances and energies, per Pu, are from rougher runs with fewer k-points, on the structure relaxed from parallel spins. With the full k-points, and relaxed only where that promised a gain, the best other state lies within 0.1 meV per Pu of it. The list leaves out further states, from +32 up.", "The ground state's Fermi level lies less than 0.1 eV below a gap of about 0.4 eV, with 1 hole between them for every 15 atoms. It is a half-metal, with its gap in the minority spin. r²SCAN puts the filled 5f levels of plutonium too high and the empty ones too low, which can close a gap, and then makes its magnetic order and spin polarisation unreliable.", "Spin–orbit coupling takes the ground state's density of states at the Fermi level from 0.60 to 0.75 per eV per atom. So large a change may come from a sharp peak, and is then unreliable."]}}